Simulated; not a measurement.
{"formula": "Sr2CuO2Cl2", "space_group": "I4/mmm", "property": "lattice thermal conductivity", "of": {"temperature_K": 600}, "method": {"name": "the phonons' Boltzmann equation with three-phonon, four-phonon and isotope scattering but none by spins, and wave-like tunnelling between branches, on forces from r²SCAN", "program": "The DFT code, phono3py 4.13 and FourPhonon 1.3, with our own scripts for the force constants", "known_error": "In our test of r²SCAN near 300 K on 7 crystals with such strongly damped phonons, it was typically a factor of 1.4 from the measured value, and mostly too low. None of those was a metal or a magnet, or held hydrogen."}, "notes": ["The conductivity is a mean over directions, for the perfect lattice as it is at 0 K, whether or not that survives to this temperature.", "The force constants were fitted to the forces in 50 randomly displaced supercells, with Born charges found by perturbation theory with PBEsol+U, on the crystal as relaxed in that, with a U of 7 eV on Cu.", "The strongest bonds set the cubic forces' share, which says little of a loosely held atom.", "The carriers' medians are weighted by the heat that each mode carries, and that of the free path needn't be the product of the other two. These medians follow whichever modes still carry the heat, so more scattering can raise them.", "The carriers' speed along a direction is only its part that way, and the figures that name no direction are of the mean.", "Branches are counted from the lowest at each wavevector.", "The phonons' mesh has 1,350 wavevectors, and a listed mode's share of the heat is that of all its equivalent wavevectors together. The modes nearest Γ also stand for the longer waves that the mesh misses, so their shares, and those of the lowest frequencies, depend on the mesh.", "Tunnelling between branches is in the conductivity, and is left out of the shares of the heat and of the medians.", "The heat capacity and the diffusivity too are the vibrations' alone.", "Wavevectors q are in the reciprocal axes of the conventional cell.", "The remaining notes are on the crystal's structure and ground state.", "r²SCAN can choose the wrong magnetic order, or give one to a crystal that really has none."], "caution": "Some of these results are doubtful; see the notes after them.", "structure": {"cell": {"a": 3.959, "c": 15.792}, "sites": [["Sr", "4e", 0, 0, 0.3933], ["Cu", "2a", 0, 0, 0], ["O", "4c", 0, 0.5, 0], ["Cl", "4e", 0, 0, 0.1822]], "relaxed_in": "r²SCAN", "starting_structure": "a measured one from the Crystallography Open Database"}, "values": {"conductivity_W_per_m_K": 2.0, "conductivity_by_axis_W_per_m_K": {"a": 2.7, "b": 2.7, "c": 0.65}, "isotopically_pure_conductivity_W_per_m_K": 2.0, "conductivity_in_100_nm_grains_W_per_m_K": 1.8, "conductivity_by_axis_within_one_100_nm_grain_W_per_m_K": {"a": 2.5, "b": 2.5, "c": 0.59}, "frequency_below_which_heat_is_carried_in_100_nm_grains_cm-1": {"50%": 85, "90%": 288}, "percent_of_heat_by_the_lowest_three_branches_in_100_nm_grains": 61, "lattice_thermal_diffusivity_mm2_per_s": 0.89, "isochoric_heat_capacity_MJ_per_m3_K": 2.28, "heat_carriers": {"median_free_path_nm": 6.5, "median_speed_km_per_s": 2.8, "median_lifetime_ps": 2.3, "percent_of_heat_capacity_that_carries_half_the_heat": 2.1}, "heat_carriers_along_the_best_direction": {"median_speed_km_per_s": 2.5, "median_lifetime_ps": 2.3, "percent_of_heat_capacity_that_carries_half_the_heat": 1.3}, "heat_carriers_along_the_worst_direction": {"median_speed_km_per_s": 1.2, "median_lifetime_ps": 2.7, "percent_of_heat_capacity_that_carries_half_the_heat": 0.57}, "frequency_below_which_heat_is_carried_cm-1": {"50%": 81, "90%": 266}, "percent_of_heat_by_frequency_cm-1": {"0 to 50": 27, "50 to 100": 37, "100 to 150": 13, "150 to 200": 9, "200 to 250": 3, "250 to 300": 3, "300 to 350": 2, "350 to 400": 1, "400 to 450": 2, "over 450": 3}, "percent_of_heat_by_branch": {"1": 14, "2": 25, "3": 26, "4": 4, "5": 6, "6": 1, "7 to 21": 25}, "modes_that_carry_the_most_heat": [{"branch": 3, "at": "q = (1/15, 0, 0)", "equivalent_wavevectors": 4, "frequency_cm-1": 32, "speed_km_per_s": 5.6, "lifetime_ps": 13, "percent_of_heat": 3.8}, {"branch": 3, "at": "q = (1/15, 0, 1/3)", "equivalent_wavevectors": 8, "frequency_cm-1": 41, "speed_km_per_s": 4.9, "lifetime_ps": 5.3, "percent_of_heat": 2.4}, {"branch": 3, "at": "q = (2/15, 1/15, 1/3)", "equivalent_wavevectors": 16, "frequency_cm-1": 77, "speed_km_per_s": 5.1, "lifetime_ps": 3.2, "percent_of_heat": 2.2}, {"branch": 2, "at": "q = (1/15, 0, 0)", "equivalent_wavevectors": 4, "frequency_cm-1": 22, "speed_km_per_s": 3.8, "lifetime_ps": 15, "percent_of_heat": 2.0}, {"branch": 3, "at": "q = (1/15, 1/15, 0)", "equivalent_wavevectors": 4, "frequency_cm-1": 49, "speed_km_per_s": 5.9, "lifetime_ps": 6.8, "percent_of_heat": 1.9}, {"branch": 3, "at": "q = (1/15, 1/15, 1/3)", "equivalent_wavevectors": 8, "frequency_cm-1": 54, "speed_km_per_s": 5.4, "lifetime_ps": 3.7, "percent_of_heat": 1.8}, {"branch": 2, "at": "q = (1/15, 0, 1/3)", "equivalent_wavevectors": 8, "frequency_cm-1": 28, "speed_km_per_s": 3.3, "lifetime_ps": 7.4, "percent_of_heat": 1.6}, {"branch": 3, "at": "q = (2/15, 1/15, 0)", "equivalent_wavevectors": 8, "frequency_cm-1": 73, "speed_km_per_s": 5.4, "lifetime_ps": 3.9, "percent_of_heat": 1.5}], "heat_capacity_weighted_anharmonic_linewidth_percent_of_frequency": 6.0, "cubic_forces_at_classical_thermal_displacements_percent_of_harmonic": 25, "four_phonon_percent_of_heat_carrying_phonons_scattering": 15, "tunnelling_percent_of_conductivity": 13}, "ground_state": {"method": "r²SCAN", "program": "dft", "energy_above_hull_meV_per_atom": 0, "magnetic_order": "antiferromagnetic"}, "notes_on_the_results": {"notes": ["The forces are those of the antiferromagnetic state that was calculated, at 0 K. Its spins then have less symmetry than the crystal, so the fit averages the force constants over their domains, and misses the harmonic forces by 0.9%. Heat that the spins carry is left out, and so is their scattering of phonons. That scattering would lower the lattice's part, above all where the spins are disordered. In our test at 300 K, MnF₂, MnO and MnTe, and NiO and Fe₂O₃ with a U, came out at 0.7 to 1.4 times their measured conductivities, but Cr₂O₃ at 3.4 times.", "The conductivity would be 19% higher without four-phonon scattering, and unchanged in the relaxation-time approximation.", "Our own correction for the longest sound waves, which phono3py's mesh samples poorly, gives 7% of the conductivity.", "The grains' walls are taken to scatter every phonon. The conductivity in grains includes 0.26 W/(m K) of tunnelling, which was calculated again with the walls' scattering added to the modes' widths. The values by axis within one grain include tunnelling.", "Tunnelling isn't calculated again for the mean values without four-phonon scattering and with one isotope of each element, but is held at 0.26 W/(m K).", "By the fitted force constants, the lowest optical mode at Γ is 96 cm⁻¹, moving the atoms mostly perpendicular to c, with 82% of its kinetic energy on Sr and 18% on Cl; and the lowest mode of the waves that double the cell, at the zone-boundary point q = (0, 0, 1), is 42 cm⁻¹, moving the atoms mostly perpendicular to c, with 56% of its kinetic energy on Sr, 24% on Cu and 11% on O. A mode can be low because its atoms are heavy, so these shares needn't show which atom is held most loosely.", "At 600 K its phonons are strongly damped. Heat then also shifts their frequencies, which is left out, and can change the value by a third or more.", "A separate calculation of its harmonic spectrum, by frozen waves, found no imaginary mode at its own wavevectors.", "The remaining notes are on the crystal's structure and ground state.", "Without a U, the gap in r²SCAN of a compound with moments on an open d shell can be several times too narrow."]}, "run_times": {"this_property": ["Drawing of randomly displaced supercells: 1 s on 4 vCPUs (AMD EPYC).", "r²SCAN single point, 3 runs (2×2×2 k-mesh, spin-polarised): from 17 s (42 atoms) to 35 s (70 atoms) on 16 vCPUs (AMD EPYC), summing to 69 s.", "r²SCAN single point, 51 runs (spin-polarised): from 15 s (56 atoms, 4 k-points) to 53 s (70 atoms, 12 k-points) on 16 vCPUs, summing to 22 min.", "PBEsol+U single point, 6 runs (14 atoms, spin-polarised): from 8 s (24 k-points, light settings) to 37 s (192 k-points) on 4 vCPUs (AMD EPYC), summing to 1.9 min.", "PBEsol+U search for the lowest filling of the orbitals, 2 runs (14 atoms, 15 k-points, spin-polarised, light settings): 6 to 8 s each on 4 vCPUs (AMD EPYC).", "PBEsol+U relaxation (14 atoms, 72 k-points, spin-polarised, 5 steps): 11 s on 16 vCPUs (AMD EPYC).", "PBEsol+U single point with band energies, 3 runs (14 atoms, 200 k-points, spin-polarised): from 13 s (bands at 44 k-points) to 18 s (bands at 106 k-points) on 16 vCPUs (AMD EPYC), summing to 45 s.", "PBEsol+U DFPT permittivity and Born charges with their ground state (14 atoms, 75 k-points, 672-point k-mesh for the field's response in a reduced basis, spin-polarised): 4.1 min on 16 vCPUs (AMD EPYC).", "phono3py and FourPhonon, phonon Boltzmann transport with three-phonon scattering and randomly sampled four-phonon processes, after a fit of force constants to given forces (7 atoms, 1,350 three-phonon q-points): 3.4 min on 16 vCPUs (Intel Xeon).", "Together these used 8.5 vCPU-hours."]}}